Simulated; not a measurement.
{"formula": "Cs3Rb3ZnF8", "space_group": "R-3m", "property": "electric field gradients and quadrupole couplings", "method": {"name": "r²SCAN", "program": "dft", "known_error": "In our tests on 74 crystals, 83 quadrupole couplings of various elements lay typically 10% from the measured ones, and within 25% four times in five, though small ones can be far off."}, "notes": ["The gradients are for atoms at rest. Vzz is the tensor's principal value of largest size. A coupling is the size of eQVzz/h, for the isotope's tabulated quadrupole moment Q (Stone, IAEA, INDC(NDS)-0833, 2021). A site's number counts its element's sites in the structure's order.", "The remaining notes are on the crystal's structure and ground state.", "The gap of a halide in r²SCAN is typically 25 to 35% too narrow, by our tests."], "caution": "Some of these results are doubtful; see the notes after them.", "structure": {"cell": {"a": 7.873, "c": 20.001}, "sites": [["Cs", "9d", 0.5, 0, 0.5], ["Rb", "9e", 0.5, 0, 0], ["Zn", "3a", 0, 0, 0], ["F", "6c", 0, 0, 0.2568], ["F", "18h", 0.1264, 0.8736, 0.0594]], "relaxed_in": "r²SCAN", "starting_structure": "a calculated one from the Alexandria database"}, "values": {"sites": {"Cs": {"Vzz_1e21_V_per_m2": 15.5, "asymmetry": 0.96, "isotope": "133Cs", "quadrupole_coupling_size_MHz": 1.28, "highest_NQR_line_MHz": 0.248}, "Rb": {"Vzz_1e21_V_per_m2": 8.77, "asymmetry": 0.48, "isotope": "87Rb", "quadrupole_coupling_size_MHz": 28.3, "highest_NQR_line_MHz": 14.7}, "Zn": {"Vzz_1e21_V_per_m2": 0.46, "asymmetry": 0.0, "Vzz_axis": "along c", "isotope": "67Zn", "quadrupole_coupling_size_MHz": 1.34, "highest_NQR_line_MHz": 0.403}, "F1": {"Vzz_1e21_V_per_m2": 0.144, "asymmetry": 0.0}, "F2": {"Vzz_1e21_V_per_m2": 5.43, "asymmetry": 0.04}}}, "ground_state": {"method": "r²SCAN", "program": "dft", "energy_above_hull_meV_per_atom": 55, "magnetic_order": "none"}, "notes_on_the_results": {"notes": ["Where the asymmetry is near 1, Vzz's sign and axis say little."]}, "run_times": {"this_property": ["r²SCAN single point with electric field gradients (15 atoms, 5×5×5 k-mesh): 7 s on 4 vCPUs (AMD EPYC)."]}}